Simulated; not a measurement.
{"formula": "CsCO2N5", "space_group": "C2/c", "property": "effective masses", "method": {"name": "r²SCAN without spin–orbit coupling or phonons, as the bare bands' conductivity masses, averaged over each edge's carriers at 300 K", "program": "The DFT code and BoltzTraP2 26.3.1"}, "notes": ["A carrier's mass is the harmonic mean over directions.", "The distance to the next band is the least at one k-point, among the states within 0.1 eV of the edge.", "A density-of-states mass gives the effective density of states at 300 K, and can lie under the conductivity mass where a band isn't parabolic.", "Values are capped at 50 mₑ. A heavier mass is only rough, and the interpolation's noise can make it far too light.", "Coordinates of k are in the reciprocal axes of the conventional cell.", "The remaining notes are on the crystal's structure and ground state.", "The gap in r²SCAN is typically 20 to 30% too narrow, by our tests."], "caution": "Some of these results are doubtful; see the notes after them.", "structure": {"cell": {"a": 16.128, "b": 4.892, "c": 14.894, "beta": 105.41}, "sites": [["Cs", "8f", 0.1164, 0.0553, 0.3916], ["C", "8f", 0.1352, 0.3239, 0.1341], ["O", "8f", 0.1946, 0.0403, 0.7231], ["O", "8f", 0.245, 0.072, 0.107], ["N", "8f", 0.0355, 0.4104, 0.6388], ["N", "8f", 0.0691, 0.3326, 0.57], ["N", "8f", 0.0767, 0.3715, 0.1807], ["N", "8f", 0.1326, 0.501, 0.0655], ["N", "8f", 0.1953, 0.1044, 0.1564]], "relaxed_in": "r²SCAN", "starting_structure": "a measured one from the Crystallography Open Database"}, "values": {"electron_mass_mₑ": 34, "electron_masses_by_direction_mₑ": {"at 8° from [101]": 25, "along b": 28, "at 3° from [10−1]": "over 50"}, "electron_density_of_states_mass_mₑ": 19, "effective_density_of_conduction_states_at_300_K_per_cm3": 2.1e+21, "conduction_bottom_at": "near k = (0, 0.35, 0)", "distance_to_the_next_conduction_band_eV": 0.0, "hole_mass_mₑ": "over 50", "hole_masses_by_direction_mₑ": {"along a": 38, "along b": 49, "normal to the ab plane": "over 50"}, "hole_density_of_states_mass_mₑ": 33, "effective_density_of_valence_states_at_300_K_per_cm3": 4.8e+21, "valence_top_at": "near k = (0.58, 0.36, −0.6)", "distance_to_the_next_valence_band_eV": 0.0}, "ground_state": {"method": "r²SCAN", "program": "dft", "energy_above_hull_meV_per_atom": 614, "magnetic_order": "none"}, "notes_on_the_results": {"notes": ["Electrons, whose edge lies at a point near k = (0, 0.35, 0): 25.1 mₑ at 8° from [101], 28.3 along b and 74 at 3° from [10−1], with a harmonic mean of 33.8. Their density-of-states mass, with all bands and valleys, is 19.0 mₑ. At the edge's own wavevector, the next band lies 0.06 eV higher. Among the states within 0.1 eV of the edge, that vertical distance falls to zero.", "The valence band comes within 0.02 eV of its top at a point near k = (0, 0.35, 0) too.", "Holes, whose edge lies at a point near k = (0.58, 0.36, −0.6): 37.9 mₑ along a, 49.1 along b and 130 normal to the ab plane, with a harmonic mean of 55. Their band comes within 0.02 eV of that edge at a point near k = (0, 0.35, 0), where the gap counts as direct. Their density-of-states mass, with all bands and valleys, is 33.2 mₑ. At the edge's own wavevector, the next band lies 0.02 eV lower. Among the states within 0.1 eV of the edge, that vertical distance falls to zero.", "HSE06 puts the valence top near k = (1, 0.2, 0), so the holes' masses may differ from these.", "A check of the slopes at some points suggests that the interpolation makes the holes about 9% too heavy."], "on_the_method": {"known_error": "We have no test on bands as narrow as its electrons' and holes', whose masses depend strongly on the functional, and whose real carriers often hop as small polarons."}}, "run_times": {"this_property": ["r²SCAN single point with band energies, 5 runs (36 atoms, 25 k-points): from 7 s (bands at 2 k-points) to 65 s (bands at 320 k-points) on 16 vCPUs (AMD EPYC), summing to 3.0 min.", "BoltzTraP2, band interpolation and Boltzmann transport (36 atoms, 16 bands, 161 irreducible k-points): 4 s on 4 vCPUs (AMD EPYC).", "Together these used 49 vCPU-minutes."]}}